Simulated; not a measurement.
{"material": "amorphous Mg₀.₅Ti₀.₅O₁.₂₉N₀.₁₄ on SiGe₃", "family": "amorphous insulators on silicon, germanium and other cubic channels", "design": {"channel": "SiGe3", "host": "Mg", "guest": "Ti", "share": 0.5, "nitrogen": 0.1}, "what": "one cell of amorphous Mg₀.₅Ti₀.₅O₁.₂₉N₀.₁₄", "formula": "Mg23Ti23N6O60", "method": "Quenched from the melt with the learned potential PET-MAD, which also gave the vibrations, and relaxed with its cell in r²SCAN (our DFT code). The gap with vibrations is from one snapshot, so its difference from the gap at rest is noisy. A gap is at Γ. It passes over one filled level for every 20 anions, and up to as many empty ones that are spread over fewer than ten atoms. The optical permittivity is from r²SCAN in VASP.", "check_against_measurements": {"summary": "This method failed its check, against internal photoemission from one group on 12 channels and photoemission from seven groups on silicon. Between channels, a change in the insulator's conduction edge over the channel's valence edge was 0.68 eV off (root mean square), where 0.5 was allowed and predicting no change gives 0.70. A change of insulator was 0.69 eV off for electrons, against 0.64, and 0.87 for holes, against 0.92. Without silica, both were about twice as far off as predicting no change. Against internal photoemission, the conduction edges of insulators other than silica lay 0.5 eV too low on silicon, on average, and 0.5 eV too high on germanium. Barriers for holes were 0.7 eV too high on average, and Al₂O₃'s and HfO₂'s on silicon 0.9 to 2.3 eV too high. Nine of the alloy channels weren't compared, SiGe among them. The channel's gap, which the barrier for electrons subtracts, is unchecked, as are the density, the permittivity and the bonds.", "properties": {}}, "caveats": ["By our own rule, a cell is partly crystallised if its cations' strongest Bragg peak is over half a perfect crystal's. Glassy ones have 0.15 to 0.4 of it, and some lie between.", "The hybrid's gaps of these glasses can miss those of real films by about 2 eV either way. Silica's is 9.9 eV against a measured 8.9 (Afanas'ev and Stesmans, 2000)."], "quench_ps": 14.4, "partly_crystallised": false, "density_g_cm3": 3.337, "optical_permittivity_zz": 4.199, "gap_ev": {"r2scan": 3.168, "hse06": 4.171, "dielectric_dependent_pbe0": 4.827, "dielectric_dependent_pbe0_with_vibrations": 4.889}, "cations": {"Mg": {"anions_around": 4.913, "median_bond_angstrom": 2.056}, "Ti": {"anions_around": 5.304, "median_bond_angstrom": 1.93}}, "largest_force_left_ev_angstrom": 0.026, "structure_from_learned_potential": {"lattice_angstrom": [[11.088, 0.0, 0.0], [0.0, 11.088, 0.0], [0.0, 0.0, 11.088]], "sites_fractional": [["Ti", 0.9721, 0.2545, 0.3155], ["Mg", 0.1326, 0.4597, 0.1224], ["O", 0.803, 0.6802, 0.8338], ["Ti", 0.4497, 0.041, 0.5616], ["N", 0.3911, 0.4244, 0.3551], ["O", 0.6269, 0.233, 0.2583], ["Ti", 0.2875, 0.252, 0.7249], ["Ti", 0.6698, 0.9245, 0.4576], ["Ti", 0.2986, 0.2036, 0.0514], ["O", 0.4522, 0.5817, 0.5445], ["Mg", 0.1406, 0.1029, 0.5331], ["O", 0.9903, 0.0282, 0.038], ["O", 0.0918, 0.6282, 0.2226], ["O", 0.8166, 0.5585, 0.1265], ["O", 0.1997, 0.9063, 0.2694], ["O", 0.7727, 0.823, 0.1472], ["O", 0.1999, 0.5008, 0.4717], ["O", 0.4303, 0.1935, 0.6538], ["O", 0.8466, 0.1329, 0.2872], ["Ti", 0.2902, 0.6396, 0.4848], ["O", 0.4475, 0.9663, 0.7063], ["O", 0.3756, 0.6687, 0.8614], ["O", 0.0773, 0.6674, 0.7951], ["Ti", 0.7583, 0.2233, 0.1538], ["O", 0.9311, 0.7281, 0.0048], ["Ti", 0.0966, 0.9328, 0.1201], ["N", 0.9253, 0.3012, 0.1482], ["O", 0.2292, 0.0552, 0.0834], ["O", 0.5446, 0.4423, 0.7911], ["Ti", 0.9133, 0.9726, 0.5982], ["O", 0.9766, 0.8752, 0.2291], ["Mg", 0.4017, 0.5435, 0.7342], ["Ti", 0.0474, 0.5679, 0.3886], ["Mg", 0.5232, 0.3329, 0.9485], ["O", 0.3269, 0.7113, 0.3399], ["Ti", 0.8199, 0.9637, 0.2496], ["Mg", 0.3746, 0.8833, 0.3534], ["Mg", 0.0235, 0.2014, 0.0213], ["O", 0.8932, 0.2056, 0.8931], ["Mg", 0.4572, 0.8198, 0.8102], ["Mg", 0.4384, 0.6183, 0.0194], ["Ti", 0.8276, 0.6568, 0.5143], ["O", 0.8635, 0.3222, 0.4298], ["O", 0.7558, 0.534, 0.6035], ["O", 0.9516, 0.123, 0.5614], ["O", 0.692, 0.7437, 0.4693], ["Mg", 0.4786, 0.0891, 0.8375], ["O", 0.3146, 0.0356, 0.4612], ["O", 0.6222, 0.6486, 0.0219], ["Ti", 0.5265, 0.4764, 0.4259], ["Mg", 0.5641, 0.0757, 0.1748], ["O", 0.0946, 0.1507, 0.3443], ["O", 0.4166, 0.9914, 0.2147], ["O", 0.7337, 0.0783, 0.0845], ["Mg", 0.2584, 0.0806, 0.288], ["Mg", 0.2099, 0.6767, 0.9159], ["O", 0.6191, 0.5146, 0.2875], ["Mg", 0.6962, 0.2246, 0.4277], ["Mg", 0.6803, 0.561, 0.7739], ["N", 0.761, 0.2867, 0.6782], ["Mg", 0.0923, 0.7592, 0.6324], ["O", 0.8924, 0.7651, 0.6213], ["O", 0.2735, 0.7155, 0.6237], ["O", 0.4898, 0.4563, 0.0802], ["N", 0.7089, 0.3583, 0.0477], ["O", 0.9165, 0.9914, 0.7607], ["Ti", 0.8694, 0.4288, 0.0432], ["O", 0.0198, 0.5034, 0.9897], ["Ti", 0.356, 0.9125, 0.0776], ["O", 0.8978, 0.6453, 0.3585], ["Ti", 0.2455, 0.3445, 0.3757], ["Mg", 0.9772, 0.1787, 0.7307], ["N", 0.1915, 0.816, 0.0463], ["Ti", 0.9517, 0.6138, 0.8822], ["O", 0.1152, 0.707, 0.4521], ["O", 0.6588, 0.9661, 0.2927], ["O", 0.6002, 0.0852, 0.4946], ["Mg", 0.0647, 0.8658, 0.3849], ["O", 0.5007, 0.8797, 0.4805], ["Mg", 0.4671, 0.3255, 0.216], ["Mg", 0.9208, 0.7019, 0.1881], ["O", 0.2204, 0.2752, 0.5221], ["Mg", 0.1306, 0.4254, 0.6154], ["N", 0.604, 0.7396, 0.7303], ["Mg", 0.5433, 0.7303, 0.5638], ["O", 0.4028, 0.7626, 0.1264], ["O", 0.3004, 0.245, 0.2366], ["O", 0.2622, 0.5789, 0.0723], ["O", 0.4667, 0.2083, 0.0764], ["Ti", 0.7557, 0.7558, 0.0016], ["O", 0.2712, 0.4167, 0.725], ["O", 0.158, 0.1572, 0.717], ["Ti", 0.2405, 0.7043, 0.1783], ["O", 0.3487, 0.2156, 0.8823], ["O", 0.0898, 0.4009, 0.3033], ["O", 0.9907, 0.3516, 0.6818], ["O", 0.0734, 0.9239, 0.5532], ["Ti", 0.7428, 0.8202, 0.7421], ["O", 0.7291, 0.8882, 0.9034], ["O", 0.4443, 0.9463, 0.9479], ["Mg", 0.8466, 0.0258, 0.9288], ["O", 0.5904, 0.3494, 0.5], ["O", 0.9753, 0.5286, 0.5353], ["Mg", 0.5737, 0.3033, 0.672], ["O", 0.1705, 0.3019, 0.0378], ["O", 0.6128, 0.2083, 0.8507], ["O", 0.8459, 0.9285, 0.4133], ["Ti", 0.8619, 0.3884, 0.5891], ["O", 0.8263, 0.4602, 0.8688], ["Ti", 0.7591, 0.2942, 0.8411], ["Ti", 0.6441, 0.5108, 0.1269], ["O", 0.7338, 0.9405, 0.6178]]}, "structure_after_r2scan": {"lattice_angstrom": [[11.196, 0.035, 0.03], [0.035, 11.051, -0.089], [0.03, -0.089, 10.874]], "sites_fractional": [["Ti", 0.972, 0.252, 0.32], ["Mg", 0.1333, 0.459, 0.124], ["O", 0.804, 0.6786, 0.8292], ["Ti", 0.4462, 0.0385, 0.5581], ["N", 0.3874, 0.435, 0.3605], ["O", 0.6247, 0.2345, 0.2595], ["Ti", 0.2811, 0.2567, 0.7094], ["Ti", 0.6687, 0.9285, 0.456], ["Ti", 0.2991, 0.2033, 0.045], ["O", 0.4541, 0.5856, 0.5519], ["Mg", 0.1403, 0.1001, 0.5308], ["O", 0.9907, 0.0283, 0.0355], ["O", 0.092, 0.6241, 0.2228], ["O", 0.8163, 0.557, 0.1302], ["O", 0.2057, 0.8986, 0.2608], ["O", 0.7776, 0.8198, 0.149], ["O", 0.192, 0.4961, 0.4904], ["O", 0.4311, 0.1898, 0.6561], ["O", 0.8422, 0.1366, 0.2946], ["Ti", 0.2894, 0.6311, 0.4871], ["O", 0.4415, 0.9608, 0.7019], ["O", 0.3781, 0.666, 0.8601], ["O", 0.0788, 0.6362, 0.7814], ["Ti", 0.7581, 0.2236, 0.1574], ["O", 0.933, 0.7202, 0.0011], ["Ti", 0.0981, 0.9315, 0.1137], ["N", 0.9253, 0.2995, 0.1532], ["O", 0.2288, 0.0546, 0.0811], ["O", 0.5486, 0.4396, 0.7925], ["Ti", 0.9122, 0.9781, 0.5947], ["O", 0.9802, 0.8762, 0.2279], ["Mg", 0.4079, 0.5382, 0.735], ["Ti", 0.0471, 0.5636, 0.3928], ["Mg", 0.5237, 0.3311, 0.9487], ["O", 0.3249, 0.7055, 0.3411], ["Ti", 0.8204, 0.9647, 0.2466], ["Mg", 0.3764, 0.8768, 0.3473], ["Mg", 0.0251, 0.201, 0.0225], ["O", 0.894, 0.2118, 0.8949], ["Mg", 0.4535, 0.8184, 0.8098], ["Mg", 0.4392, 0.6176, 0.0211], ["Ti", 0.826, 0.659, 0.5134], ["O", 0.8641, 0.3319, 0.4306], ["O", 0.7523, 0.5352, 0.6004], ["O", 0.953, 0.128, 0.5549], ["O", 0.6924, 0.7479, 0.4693], ["Mg", 0.4722, 0.0912, 0.8306], ["O", 0.3123, 0.0281, 0.459], ["O", 0.6247, 0.648, 0.0206], ["Ti", 0.5266, 0.4774, 0.4311], ["Mg", 0.5632, 0.0758, 0.1711], ["O", 0.0947, 0.1452, 0.3411], ["O", 0.4162, 0.9938, 0.2134], ["O", 0.7385, 0.0775, 0.0846], ["Mg", 0.2598, 0.0811, 0.286], ["Mg", 0.2111, 0.6668, 0.9087], ["O", 0.6195, 0.5153, 0.2923], ["Mg", 0.6992, 0.2261, 0.4303], ["Mg", 0.6786, 0.5617, 0.773], ["N", 0.7644, 0.2886, 0.6759], ["Mg", 0.0859, 0.7601, 0.6282], ["O", 0.8913, 0.7714, 0.621], ["O", 0.2653, 0.7113, 0.6272], ["O", 0.4925, 0.4571, 0.0829], ["N", 0.7098, 0.3569, 0.0471], ["O", 0.9201, 0.0013, 0.7589], ["Ti", 0.8696, 0.425, 0.0471], ["O", 0.0175, 0.4943, 0.9887], ["Ti", 0.3534, 0.9124, 0.0763], ["O", 0.8984, 0.6406, 0.3583], ["Ti", 0.2474, 0.3463, 0.3839], ["Mg", 0.9791, 0.1861, 0.7281], ["N", 0.189, 0.8112, 0.0363], ["Ti", 0.947, 0.6023, 0.8789], ["O", 0.117, 0.7046, 0.449], ["O", 0.6594, 0.9672, 0.2881], ["O", 0.5986, 0.0869, 0.4954], ["Mg", 0.0739, 0.8633, 0.3804], ["O", 0.5019, 0.8804, 0.474], ["Mg", 0.4647, 0.3276, 0.2177], ["Mg", 0.9238, 0.7004, 0.1882], ["O", 0.2408, 0.2614, 0.5227], ["Mg", 0.1165, 0.4833, 0.6614], ["N", 0.604, 0.7419, 0.7316], ["Mg", 0.5438, 0.7346, 0.5615], ["O", 0.3996, 0.7627, 0.1277], ["O", 0.301, 0.2484, 0.2425], ["O", 0.2625, 0.5754, 0.0695], ["O", 0.4653, 0.2086, 0.0756], ["Ti", 0.7583, 0.7537, 0.9989], ["O", 0.2702, 0.4218, 0.7296], ["O", 0.1566, 0.1576, 0.7167], ["Ti", 0.2384, 0.7035, 0.1771], ["O", 0.3453, 0.2172, 0.8781], ["O", 0.0905, 0.3992, 0.3105], ["O", 0.9974, 0.3595, 0.6822], ["O", 0.0712, 0.9248, 0.5499], ["Ti", 0.7413, 0.8213, 0.7394], ["O", 0.7356, 0.889, 0.9048], ["O", 0.443, 0.9477, 0.9466], ["Mg", 0.848, 0.0293, 0.9272], ["O", 0.5864, 0.3477, 0.5017], ["O", 0.972, 0.5435, 0.5472], ["Mg", 0.5754, 0.2949, 0.6729], ["O", 0.17, 0.3, 0.0409], ["O", 0.613, 0.2051, 0.847], ["O", 0.8425, 0.9313, 0.412], ["Ti", 0.8659, 0.3948, 0.5924], ["O", 0.8258, 0.4607, 0.8677], ["Ti", 0.7574, 0.2942, 0.8417], ["Ti", 0.6457, 0.5119, 0.1284], ["O", 0.7338, 0.9461, 0.6206]]}, "run_times": ["r²SCAN and HSE06 on the channel's crystal in our DFT code (8 atoms): 227 s on 16 vCPUs (AMD EPYC).", "melt, quench and vibrations of the glass with PET-MAD, 6 runs (112 atoms): 2,342 to 2,683 s each on 4 vCPUs (AMD EPYC).", "r²SCAN relaxation of the glass in our DFT code, 6 runs (112 atoms): 168 to 383 s each on 16 vCPUs (AMD EPYC, Intel Xeon).", "levels of the glass in our DFT code, once with HSE06 and twice with dielectric-dependent PBE0, 6 runs (112 atoms): 329 to 801 s each on 16 vCPUs (AMD EPYC, Intel Xeon).", "melt and quench of the insulator on the channel with PET-MAD, 10 runs (244 atoms): 543 to 1,550 s each on 16 vCPUs (AMD EPYC, Intel Xeon).", "r²SCAN relaxation of the stack in our DFT code, 10 runs (244 atoms): 250 to 735 s each on 16 vCPUs (AMD EPYC, Intel Xeon)."]}